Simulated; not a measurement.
{"formula": "La3YFe4O12", "space_group": "Pm", "property": "spontaneous polarisation and its reversal", "method": {"name": "r²SCAN+U (U = 2.5 eV on Fe), by the Berry phase along a path from a relaxed non-polar structure, at 0 K", "program": "The DFT code, with our own scripts for that structure, the path, the branch and the barrier", "known_error": "In our tests on 22 ferroelectric phases, the polarisation at 0 K was typically 28% from the one measured at finite temperature and usually too high, by half or more in all five with barriers under 5 meV per atom. At worst it was 6.6 times the measured one in SrBi₂Ta₂O₉ and 3.5 times in Sn₂P₂S₆, or 1.9 and 2.3 times other published values, which we took up only after seeing those misses. No measurement tests the barrier or the field."}, "notes": ["The polarisation by this route is the change from the reference, a non-polar structure halfway to the reversed crystal, on the one branch that the Berry phase follows over 6 points of a path from there to the crystal, which are interpolated and not relaxed. It is the charge that this route carries, and one that moves other atoms, or turns whole molecules, can give another size or the opposite sign.", "The components add as vectors along the cell's oblique axes, and so aren't projections.", "The reference was relaxed with its symmetry held, and is given with its own axes, origin and order of sites.", "The reference is the top of the path. Another route could be easier.", "The ideal field comes from the path's steepest slope of the energy against the polarisation, with the whole crystal turning over at once. Real crystals switch at far lower fields, by moving the walls between domains, if they don't break down first.", "Of three far references that were found, DFT was given only the one that a learned potential, PET-OMat, chose after relaxing each itself. No value here is the potential's.", "References were sought only in the crystal's primitive cell. An antipolar order that needs a larger cell wasn't tried, and could lie far lower, even below the crystal.", "The remaining notes are on the crystal's structure and ground state.", "In our tests on oxides, the gap in r²SCAN with a U missed measured ones by 0.5 eV on average, and was about as often too wide as too narrow.", "r²SCAN+U can choose the wrong magnetic order, or give one to a crystal that really has none."], "caution": "Some of these results are doubtful; see the notes after them.", "structure": {"cell": {"a": 5.491, "b": 7.82, "c": 5.6, "beta": 90.28}, "sites": [["La", "1a", 0, 0, 0], ["La", "1a", 0.482, 0, 0.4927], ["La", "1b", 0.5008, 0.5, 0.5758], ["Y", "1b", 0.9776, 0.5, 0.0934], ["Fe", "2c", 0.4905, 0.2543, 0.0345], ["Fe", "2c", 0.9941, 0.2531, 0.539], ["O", "1a", 0.5683, 0, 0.0482], ["O", "1a", 0.9138, 0, 0.5571], ["O", "1b", 0.0713, 0.5, 0.497], ["O", "1b", 0.3842, 0.5, 0.0163], ["O", "2c", 0.2043, 0.2092, 0.2464], ["O", "2c", 0.2879, 0.21, 0.741], ["O", "2c", 0.7092, 0.2965, 0.3187], ["O", "2c", 0.7917, 0.305, 0.8344]], "relaxed_in": "r²SCAN+U (U = 2.5 eV on Fe)", "starting_structure": "a guess, made by putting other elements into another crystal's structure, and relaxing or resizing it with learned potentials"}, "values": {"spontaneous_polarisation_μC_per_cm2": null, "switching_barrier_upper_bound_meV_per_atom": 57.4, "polar_well_depth_upper_bound_meV_per_atom": 57.4, "ideal_switching_field_upper_bound_MV_per_cm": 204, "polarisation_by_this_route_μC_per_cm2": 5.9, "its_components_along_the_axes_μC_per_cm2": {"a": -2.3, "c": 5.4}, "quanta_between_branches_μC_per_cm2": {"a": 36.6, "c": 37.3}, "shifts_along_the_polarisation_Å": {"La1": -0.19, "La2": -0.18, "La3": 0.2, "Y": 0.34, "Fe1": 0.01, "Fe2": 0.03, "O1": -0.09, "O2": 0.3, "O3": -0.36, "O4": 0.15, "O5": 0.08, "O6": 0.11, "O7": -0.17, "O8": -0.03}, "reference_band_gap_eV": 2.76, "reference_energy_above_the_crystal_meV_per_atom": 57.4, "reference_structure": {"space_group": "Cmmm", "cell": {"a": 7.721, "b": 7.797, "c": 7.917}, "sites": [["La", "2a", 0, 0, 0], ["La", "2b", 0.5, 0, 0], ["La", "2c", 0.5, 0, 0.5], ["Y", "2d", 0, 0, 0.5], ["Fe", "8m", 0.25, 0.25, 0.2527], ["O", "4e", 0.25, 0.25, 0], ["O", "4f", 0.25, 0.25, 0.5], ["O", "8n", 0, 0.3085, 0.2481], ["O", "8o", 0.1874, 0, 0.2615]]}}, "ground_state": {"method": "r²SCAN+U", "program": "dft", "energy_above_hull_meV_per_atom": 12, "magnetic_order": "antiferromagnetic"}, "notes_on_the_results": {"notes": ["The polarisation is given as this route's and not as the crystal's, since the route carries so little charge for its barrier that a field is unlikely to drive it.", "The shifts of the crystal's sites run from the reference to the crystal, and are measured from the mean of the O atoms. The largest shift in any direction is 0.61 Å, of O.", "The path has a gap at every point that was calculated.", "The search went on to far references, which take a large shear, or a shift of over 1.2 Å for some atom or 0.56 Å as a root mean square. Their paths' values are printed only for comparison, since a real crystal may well not switch by so long a route.", "A far one, in space group P-1, lies 205 meV per atom above the crystal. Its unrelaxed path's barrier is 225 meV per atom, and it carries 69.3 μC/cm²."]}, "run_times": {"this_property": ["r²SCAN+U relaxation, 3 runs (20 atoms, 36 k-points, spin-polarised): from 18 s (2 steps) to 36 s (9 steps) on 16 vCPUs (AMD EPYC), summing to 76 s.", "r²SCAN+U single point, 2 runs (20 atoms, spin-polarised): 22 s (150 k-points) and 51 s (140 k-points) on 16 vCPUs (AMD EPYC).", "r²SCAN+U single point with band energies, 4 runs (20 atoms, spin-polarised): from 26 s (150 k-points, bands at 41 k-points) to 74 s (140 k-points, bands at 132 k-points) on 16 vCPUs (AMD EPYC), summing to 3.1 min.", "r²SCAN+U single point with Berry-phase polarisation, 16 runs (20 atoms, 100 k-points, spin-polarised): 16 to 49 s each on 16 vCPUs (AMD EPYC), summing to 8.8 min.", "The learned potential PET-OMat, screening of polarisation-switching paths (20 atoms, 3 paths): 28 s on 4 vCPUs (AMD EPYC).", "Together these used 3.9 vCPU-hours."]}}